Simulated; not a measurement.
{"formula": "Na2ZnSn2S6", "space_group": "Fdd2", "property": "formation and cohesive energy", "units": {"formation energy": "eV per atom", "cohesive energy": "eV per atom"}, "notes": ["The measured volume is a single paper's, mostly at room temperature, and other papers' can differ from it by 1 or 2%.", "These energies are for 0 K, without zero-point motion, and without spin–orbit coupling unless their method names it.", "The starting structure is a measured one from the Crystallography Open Database, with 22 atoms in the primitive cell.", "A method without structure_from relaxed the crystal itself. Its time sums all of its runs on this crystal, with any search of magnetic orders. A method with structure_from starts from that ground state, whose runs its time leaves out, and so does one with relaxed_again_from, which then relaxes the crystal by its own method. Runs on elements and free atoms, which many crystals share, are mostly left out too. Machines differ, so like runs' times can differ severalfold. K-points are counted before symmetry."], "calculated": {"the local density approximation": [{"method": "LDA", "program": "our DFT code", "notes": ["Its PAW files were made for PBE, and in tests two programs' LDA formation energies typically differed by 0.01 eV per atom, and by 0.02 in oxides."], "values": {"formation energy": -0.713}, "volume_above_measured_percent": -5.8, "vCPU_hours": 0.11, "longest_run": "Our DFT code, LDA relaxation (22 atoms, 20 k-points, 7 steps): 28 s on 4 vCPUs (AMD EPYC)"}], "GGAs": [{"method": "BLYP", "program": "our DFT code", "values": {"formation energy": -0.753}, "volume_above_measured_percent": 12.8, "vCPU_hours": 0.34, "longest_run": "Our DFT code, BLYP single point with band energies (22 atoms, 15 k-points, bands at 27 k-points): 49 s on 16 vCPUs (Intel Xeon)"}, {"method": "PBE", "program": "VASP 6.6.1", "values": {"formation energy": -0.715}, "volume_above_measured_percent": 5.3}, {"method": "PBE", "program": "our DFT code", "values": {"formation energy": -0.718}, "volume_above_measured_percent": 5.5, "vCPU_hours": 0.29, "longest_run": "Our DFT code, PBE single point with band energies (22 atoms, 15 k-points, bands at 28 k-points): 41 s on 16 vCPUs (Intel Xeon)"}, {"method": "PBEsol", "program": "our DFT code", "values": {"formation energy": -0.709}, "volume_above_measured_percent": -0.8, "vCPU_hours": 0.13, "longest_run": "Our DFT code, PBEsol relaxation (22 atoms, 20 k-points, 6 steps): 25 s on 4 vCPUs (AMD EPYC)"}, {"method": "PBEsol", "program": "VASP 6.6.1", "values": {"formation energy": -0.707}, "volume_above_measured_percent": -0.8}, {"method": "revPBE", "program": "our DFT code", "values": {"formation energy": -0.693}, "volume_above_measured_percent": 11.2, "vCPU_hours": 0.17, "longest_run": "Our DFT code, revPBE relaxation (22 atoms, 20 k-points, 8 steps): 33 s on 4 vCPUs (AMD EPYC)"}, {"method": "RPBE", "program": "our DFT code", "values": {"formation energy": -0.695}, "volume_above_measured_percent": 12.4, "vCPU_hours": 0.16, "longest_run": "Our DFT code, RPBE relaxation (22 atoms, 20 k-points, 8 steps): 33 s on 4 vCPUs (AMD EPYC)"}], "GGAs with dispersion forces": [{"method": "BEEF-vdW", "program": "VASP 6.6.1", "values": {"formation energy": -0.746}, "volume_above_measured_percent": 6.1}, {"method": "optB86b-vdW", "program": "VASP 6.6.1", "values": {"formation energy": -0.745}, "volume_above_measured_percent": -0.1}, {"method": "optB88-vdW", "program": "VASP 6.6.1", "values": {"formation energy": -0.778}, "volume_above_measured_percent": 1.4}, {"method": "PBE+D3", "program": "our DFT code", "values": {"formation energy": -0.735}, "volume_above_measured_percent": -1.9, "vCPU_hours": 0.11, "longest_run": "Our DFT code, PBE+D3 relaxation (22 atoms, 20 k-points, 8 steps): 28 s on 4 vCPUs (AMD EPYC)"}, {"method": "rev-vdW-DF2", "program": "VASP 6.6.1", "values": {"formation energy": -0.744}, "volume_above_measured_percent": 0.5}, {"method": "revPBE+D3", "program": "our DFT code", "values": {"formation energy": -0.743}, "volume_above_measured_percent": -3.8, "vCPU_hours": 0.11, "longest_run": "Our DFT code, revPBE+D3 single point (22 atoms, 20 k-points, spin-polarised): 25 s on 4 vCPUs (AMD EPYC)"}, {"method": "rVV10", "program": "VASP 6.6.1", "values": {"formation energy": -0.744}, "volume_above_measured_percent": 1.8}, {"method": "vdW-DF-cx", "program": "VASP 6.6.1", "values": {"formation energy": -0.728}, "volume_above_measured_percent": -0.4}, {"method": "vdW-DF2", "program": "VASP 6.6.1", "values": {"formation energy": -0.798}, "volume_above_measured_percent": 9.3}, {"method": "vdW-DF3-opt2", "program": "VASP 6.6.1", "values": {"formation energy": -0.738}, "volume_above_measured_percent": -0.4}], "meta-GGAs": [{"method": "LAK", "program": "VASP 6.6.1", "values": {"formation energy": -0.891}, "volume_above_measured_percent": 3.7}, {"method": "MS2", "program": "VASP 6.6.1", "values": {"formation energy": -0.785}, "volume_above_measured_percent": 1.1}, {"method": "OFR2", "program": "VASP 6.6.1", "notes": ["In our tests this functional took one or more elements, which it isn't run on, to energies that seem too low by over 0.1 eV per atom. A compound could do the same."], "values": {"formation energy": -0.762}, "volume_above_measured_percent": -1.4}, {"method": "r²SCAN", "program": "our DFT code", "values": {"formation energy": -0.853, "cohesive energy": 3.39}, "volume_above_measured_percent": 2.0, "vCPU_hours": 0.28, "longest_run": "Our DFT code, r²SCAN single point (22 atoms, 20 k-points, spin-polarised): 35 s on 4 vCPUs (AMD EPYC)"}, {"method": "r²SCAN", "program": "VASP 6.6.1", "values": {"formation energy": -0.857, "cohesive energy": 3.37}, "volume_above_measured_percent": 2.1}, {"method": "r²SCAN", "program": "ABINIT 10.8.3", "values": {"formation energy": -0.856}, "volume_above_measured_percent": 2.2}, {"method": "r²SCAN+D3", "program": "our DFT code", "values": {"formation energy": -0.859}, "volume_above_measured_percent": -1.1, "vCPU_hours": 0.26, "longest_run": "Our DFT code, r²SCAN+D3 single point (22 atoms, 20 k-points, spin-polarised): 35 s on 4 vCPUs (AMD EPYC)"}, {"method": "r²SCAN+D4", "program": "our DFT code", "values": {"formation energy": -0.862}, "volume_above_measured_percent": 0.5, "vCPU_hours": 0.26, "longest_run": "Our DFT code, r²SCAN+D4 single point (22 atoms, 20 k-points, spin-polarised): 35 s on 4 vCPUs (AMD EPYC)"}, {"method": "r²SCAN+rVV10", "program": "our DFT code", "values": {"formation energy": -0.849, "cohesive energy": 3.52}, "volume_above_measured_percent": -0.7, "vCPU_hours": 0.26, "longest_run": "Our DFT code, r²SCAN+rVV10 single point (22 atoms, 20 k-points, spin-polarised): 35 s on 4 vCPUs (AMD EPYC)"}, {"method": "SCAN", "program": "VASP 6.6.1", "values": {"formation energy": -0.828}, "volume_above_measured_percent": 1.4}, {"method": "r²SCAN+rVV10, corrected for spin–orbit coupling", "program": "our DFT code", "structure_from": "r²SCAN+rVV10", "spin_orbit_shift_from": {"formation energy": "r²SCAN+rVV10+SOC in our DFT code"}, "values": {"formation energy": -0.846}, "vCPU_hours": 0.08, "longest_run": "Our DFT code, r²SCAN+rVV10+SOC single point with band energies (22 atoms, 12 k-points, bands at 8 k-points): 18 s on 16 vCPUs (AMD EPYC)"}, {"method": "r²SCAN, corrected for spin–orbit coupling", "program": "our DFT code", "structure_from": "r²SCAN", "spin_orbit_shift_from": {"formation energy": "r²SCAN+SOC in our DFT code"}, "values": {"formation energy": -0.851}, "vCPU_hours": 0.084, "longest_run": "Our DFT code, r²SCAN+SOC single point with band energies (22 atoms, 12 k-points, bands at 8 k-points): 19 s on 16 vCPUs (AMD EPYC)"}], "hybrid functionals": [{"method": "B3LYP", "program": "our DFT code", "values": {"formation energy": -0.843}, "volume_above_measured_percent": 9.0, "vCPU_hours": 1.1, "longest_run": "Our DFT code, B3LYP relaxation (22 atoms, 12 k-points, 7 steps): 76 s on 16 vCPUs (AMD EPYC)"}, {"method": "HSE06", "program": "our DFT code", "values": {"formation energy": -0.809}, "volume_above_measured_percent": 3.5, "vCPU_hours": 1.3, "longest_run": "Our DFT code, HSE06 relaxation (22 atoms, 12 k-points, 6 steps): 59 s on 16 vCPUs (AMD EPYC)"}, {"method": "HSE06", "program": "VASP 6.6.1", "values": {"formation energy": -0.801}, "volume_above_measured_percent": 3.4}, {"method": "HSE06+D3", "program": "our DFT code", "values": {"formation energy": -0.835}, "volume_above_measured_percent": -4.4, "vCPU_hours": 0.78, "longest_run": "Our DFT code, HSE06+D3 relaxation (22 atoms, 12 k-points, 6 steps): 50 s on 16 vCPUs (AMD EPYC)"}, {"method": "HSEsol", "program": "our DFT code", "values": {"formation energy": -0.808}, "volume_above_measured_percent": -0.7, "vCPU_hours": 2.6, "longest_run": "Our DFT code, HSEsol relaxation (22 atoms, 12 k-points, 5 steps): 5.8 min on 16 vCPUs (AMD EPYC)"}, {"method": "PBE0", "program": "our DFT code", "values": {"formation energy": -0.818}, "volume_above_measured_percent": 3.2, "vCPU_hours": 1.2, "longest_run": "Our DFT code, PBE0 relaxation (22 atoms, 12 k-points, 6 steps): 81 s on 16 vCPUs (AMD EPYC)"}, {"method": "r²SCAN0", "program": "our DFT code", "values": {"formation energy": -0.899}, "volume_above_measured_percent": 1.2, "vCPU_hours": 1.1, "longest_run": "Our DFT code, r²SCAN0 relaxation (22 atoms, 12 k-points, 7 steps): 86 s on 16 vCPUs (AMD EPYC)"}, {"method": "r²SCANh", "program": "our DFT code", "values": {"formation energy": -0.873}, "volume_above_measured_percent": 1.7, "vCPU_hours": 0.99, "longest_run": "Our DFT code, r²SCANh relaxation (22 atoms, 12 k-points, 7 steps): 72 s on 16 vCPUs (AMD EPYC)"}, {"method": "HSE06, corrected for spin–orbit coupling", "program": "our DFT code", "structure_from": "HSE06", "spin_orbit_shift_from": {"formation energy": "r²SCAN+SOC in our DFT code"}, "values": {"formation energy": -0.807}, "vCPU_hours": 0.49, "longest_run": "Our DFT code, HSE06+SOC single point (22 atoms, 9 k-points): 91 s on 16 vCPUs (AMD EPYC)"}]}, "without_a_value": [{"methods": ["AM05 in VASP"], "why": "It ran, and gave no value of this that we count. Its report says: Elemental S couldn't be calculated in AM05, so there is no formation energy."}, {"methods": ["revTPSS in VASP"], "why": "Our set-up doesn't run it."}, {"methods": ["r²SCAN-L in VASP"], "why": "Our set-up doesn't run it."}]}